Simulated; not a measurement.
{"formula": "RbSc3F10", "space_group": "Pmma", "property": "band gap", "method": {"name": "HSE06, without phonons or spin–orbit coupling, but for the values that name the coupling", "program": "dft"}, "notes": ["Coordinates of k are in the reciprocal axes of the conventional cell."], "structure": {"cell": {"a": 7.921, "b": 7.587, "c": 6.605}, "sites": [["Rb", "2e", 0.25, 0, 0.0145], ["Sc", "2b", 0, 0.5, 0], ["Sc", "4h", 0, 0.2299, 0.5], ["F", "2d", 0, 0.5, 0.5], ["F", "2f", 0.25, 0.5, 0.0745], ["F", "4i", 0.0215, 0, 0.677], ["F", "4k", 0.25, 0.2193, 0.4381], ["F", "8l", 0.0467, 0.3044, 0.8024]], "relaxed_in": "r²SCAN", "starting_structure": "a calculated one from the Materials Cloud three-dimensional crystals database, as copied in the data set Massive Atomic Diversity"}, "values": {"band_gap_eV": 8.23, "gap_type": "indirect", "valence_top_at": "Γ", "conduction_bottom_at": "zone-boundary point k = (0, 0, 0.5)", "least_direct_gap_eV": 8.31, "least_direct_gap_at": "zone-boundary point k = (0, 0.5, 0)", "band_gap_with_spin_orbit_eV": 8.23}, "ground_state": {"method": "r²SCAN", "program": "dft", "energy_above_hull_meV_per_atom": 2, "band_gap_eV": 6.39, "magnetic_order": "none"}, "notes_on_the_results": {"notes": ["Spin–orbit coupling doesn't change the gap in r²SCAN on this structure, and so is taken not to change HSE06's."], "on_the_method": {"known_error": "In our tests on 19 halides to which it gave over 6 eV, HSE06 was 2 eV narrower than the measured gap on average."}}, "run_times": {"this_property": ["HSE06 single point with band energies (28 atoms, 3×3×3 k-mesh, bands at 7 k-points): 42 s on 16 vCPUs (AMD EPYC).", "r²SCAN+SOC single point with band energies (28 atoms, 36 k-points, with a search for the band edges over many further k-points): 28 s on 16 vCPUs (AMD EPYC).", "Together these used 19 vCPU-minutes.", "Of these, the runs added for a study of the band edges with spin–orbit coupling (methods run: r²SCAN+SOC) used 7.5 vCPU-minutes.", "A calculation may also rest on runs that weren't added for it."]}}